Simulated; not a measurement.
{"formula": "Cs3Tl2InCl6", "space_group": "C2/m", "property": "orbital make-up of the electronic states", "method": {"name": "r²SCAN+rVV10, with Löwdin's projections of the states", "program": "our DFT code", "known_error": "In our tests on 61 crystals, our DFT code and VASP agreed within 0.05 eV on a centre and 1 point on a share nine times in ten, but another choice of orbitals often changes a share by 10 to 60% of itself, and typically moves a centre by 0.1 eV, or by 0.3 for an early metal's d and 0.7 for a metal's p."}, "notes": ["Our DFT code projects the states on free atoms' orbitals, made orthogonal by Löwdin's method, and our own script averages over energy, so counts and shares are approximate.", "A shell's centre is the mean energy of the middle 80% of its filled states, over all its element's atoms, and its marks are the means around their 10% and 90% points. Its count includes its share of the bonds, so a formally empty shell has one too.", "Energies are from the valence-band top, and states are counted down to −17 eV. A shell may have gaps between its marks, so its centre is a mean and needn't be a level. Weight in a distant band can pull a mark far out, and the centre too.", "The shares of the highest filled and the lowest empty state are means over any states that are degenerate with them. Those within 0.3 eV can differ, since a flatter band nearby can outweigh that state.", "The rest of the states lies in shells that aren't named, such as most elements' outer s, or in no orbital, as between the atoms. Most metals' empty p shells aren't projected on, so their neighbours' counts and shares take in part of that weight.", "The empty d shell of Cs isn't projected on, so the other atoms' shares take in part of that weight.", "These states are calculated without spin–orbit coupling, which would split Cs 5p, In 5p and Tl 6p.", "The remaining notes are on the crystal's structure and ground state.", "Without spin–orbit coupling, the gap in r²SCAN+rVV10 of a halide of Tl or Pb is typically about 10% too narrow.", "With spin–orbit coupling a gap in r²SCAN+rVV10 is usually too narrow, so it needn't be nearer the real one than the gap without."], "structure": {"cell": {"a": 8.164, "b": 14.141, "c": 8.044, "beta": 109.77}, "sites": [["Cs", "2a", 0, 0, 0], ["Cs", "4g", 0, 0.3333, 0], ["Tl", "4h", 0, 0.1667, 0.5], ["In", "2d", 0, 0.5, 0.5], ["Cl", "4i", 0.2429, 0, 0.7267], ["Cl", "8j", 0.2419, 0.3337, 0.7267]], "relaxed_in": "r²SCAN+rVV10", "starting_structure": "a calculated one from the Alexandria database"}, "values": {"filled_shells": {"Cs 5p": {"electrons_per_atom": 6.0, "centre_eV": -7.41, "lower_mark_eV": -7.6, "upper_mark_eV": -7.1}, "Tl 6s": {"electrons_per_atom": 1.9, "centre_eV": -3.59, "lower_mark_eV": -4.6, "upper_mark_eV": -0.8}, "Tl 6p": {"electrons_per_atom": 0.7, "centre_eV": null, "lower_mark_eV": null, "upper_mark_eV": -2.1}, "In 5s": {"electrons_per_atom": 1.9, "centre_eV": -1.89, "lower_mark_eV": -3.7, "upper_mark_eV": 0.0}, "In 5p": {"electrons_per_atom": 0.7, "centre_eV": null, "lower_mark_eV": null, "upper_mark_eV": -2.1}, "Cl 3p": {"electrons_per_atom": 5.6, "centre_eV": -2.03, "lower_mark_eV": -3.1, "upper_mark_eV": -1.2}}, "shares_within_0.3_eV_of_the_valence_band_top_percent": {"Cl 3p": 49, "In 5s": 47, "Tl 6s": 1, "the rest": 3}, "shares_within_0.3_eV_of_the_conduction_band_bottom_percent": {"Tl 6p": 42, "In 5p": 24, "Cl 3p": 2, "the rest": 31}, "shares_of_the_highest_filled_state_percent": {"Cl 3p": 50, "In 5s": 47, "Tl 6s": 1, "the rest": 2}, "shares_of_the_lowest_empty_state_percent": {"Tl 6p": 41, "In 5p": 23, "Cl 3p": 1, "the rest": 35}}, "ground_state": {"method": "r²SCAN+rVV10", "program": "our DFT code", "energy_above_hull_meV_per_atom": 76, "magnetic_order": "none"}, "notes_on_the_results": {"notes": ["Part of Tl 6p lies far down, among the s bands, which pull its lower mark down to −14.3 eV, and can pull its centre too, which comes out at −4.47 eV, so neither is given as a value.", "Part of In 5p lies far down, among the s bands, which pull its lower mark down to −14.3 eV, and can pull its centre too, which comes out at −4.26 eV, so neither is given as a value.", "The highest energy at which Cs 5p holds most of the states is −7.22 eV, and the next band begins 2.60 eV above that."]}, "run_times": {"this_property": ["Our DFT code, r²SCAN+rVV10 single point with density of states (12 atoms, 4×4×4 k-mesh, 8×8×8 k-mesh for the density of states): 98 s on 16 vCPUs (Intel Xeon)."]}}